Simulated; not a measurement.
{"formula": "KLiSe", "space_group": "P4/nmm", "property": "lattice thermal conductivity", "of": {"temperature_K": 300}, "method": {"name": "the phonons' Boltzmann equation with three-phonon, four-phonon and isotope scattering, and wave-like tunnelling between branches, on forces from r²SCAN", "program": "The DFT code, phono3py 4.13 and FourPhonon 1.3, with our own scripts for the force constants", "known_error": "In our test of r²SCAN near 300 K on 44 crystals that are bonded in three dimensions, it lay typically 13% above single crystals' measured values and 50% above polycrystals', and one in ten was off by a factor of 2."}, "notes": ["The conductivity is a mean over directions, for the perfect lattice as it is at 0 K, whether or not that survives to this temperature.", "The force constants were fitted to the forces in 108 randomly displaced supercells, with Born charges found by perturbation theory with r²SCAN.", "The strongest bonds set the cubic forces' share, which says little of a loosely held atom.", "The carriers' medians are weighted by the heat that each mode carries, and that of the free path needn't be the product of the other two. These medians follow whichever modes still carry the heat, so more scattering can raise them.", "Branches are counted from the lowest at each wavevector.", "The phonons' mesh has 2,025 wavevectors, and a listed mode's share of the heat is that of all its equivalent wavevectors together. The modes nearest Γ also stand for the longer waves that the mesh misses, so their shares, and those of the lowest frequencies, depend on the mesh. The four-phonon rates are sampled at random, so the lifetime and share of a mode that is scattered mostly that way can be far off.", "Tunnelling between branches is in the conductivity, and is left out of the shares of the heat and of the medians.", "The grains' walls are taken to scatter every phonon. The values by axis within one grain have the bulk crystal's tunnelling.", "Wavevectors q are in the reciprocal axes of the conventional cell.", "The remaining notes are on the crystal's structure and ground state.", "The gap in r²SCAN is typically 20 to 30% too narrow, by our tests."], "caution": "Some of these results are doubtful; see the notes after them.", "values": {"conductivity_W_per_m_K": 3.8, "conductivity_by_axis_W_per_m_K": {"a": 4.6, "b": 4.6, "c": 2.3}, "isotopically_pure_conductivity_W_per_m_K": 4.0, "conductivity_in_100_nm_grains_W_per_m_K": 3.1, "conductivity_by_axis_within_one_100_nm_grain_W_per_m_K": {"a": 3.8, "b": 3.8, "c": 1.8}, "frequency_below_which_heat_is_carried_in_100_nm_grains_cm-1": {"50%": 76, "90%": 126}, "percent_of_heat_by_the_lowest_three_branches_in_100_nm_grains": 65, "lattice_thermal_diffusivity_mm2_per_s": 2.4, "isochoric_heat_capacity_MJ_per_m3_K": 1.58, "heat_carriers": {"median_free_path_nm": 15, "median_speed_km_per_s": 2.1, "median_lifetime_ps": 6.9, "percent_of_heat_capacity_that_carries_half_the_heat": 5.1}, "frequency_below_which_heat_is_carried_cm-1": {"50%": 71, "90%": 122}, "percent_of_heat_by_frequency_cm-1": {"0 to 20": 8, "20 to 40": 13, "40 to 60": 17, "60 to 80": 22, "80 to 100": 15, "100 to 120": 13, "120 to 140": 7, "over 140": 4}, "percent_of_heat_by_branch": {"1": 26, "2": 22, "3": 22, "4": 3, "5": 5, "6": 5, "7 to 18": 18}, "modes_that_carry_the_most_heat": [{"branch": 3, "at": "q = (1/15, 0, 0)", "equivalent_wavevectors": 4, "frequency_cm-1": 21, "speed_km_per_s": 4.2, "lifetime_ps": 46, "percent_of_heat": 2.3}, {"branch": 3, "at": "q = (1/15, 0, 1/9)", "equivalent_wavevectors": 8, "frequency_cm-1": 28, "speed_km_per_s": 3.9, "lifetime_ps": 22, "percent_of_heat": 1.7}, {"branch": 1, "at": "q = (1/15, 0, 0)", "equivalent_wavevectors": 4, "frequency_cm-1": 11, "speed_km_per_s": 2.3, "lifetime_ps": 120, "percent_of_heat": 1.7}, {"branch": 3, "at": "q = (2/15, 1/15, 1/9)", "equivalent_wavevectors": 16, "frequency_cm-1": 50, "speed_km_per_s": 3.9, "lifetime_ps": 9.1, "percent_of_heat": 1.0}, {"branch": 1, "at": "q = (1/15, 0, 1/9)", "equivalent_wavevectors": 8, "frequency_cm-1": 16, "speed_km_per_s": 2.2, "lifetime_ps": 39, "percent_of_heat": 0.9}, {"branch": 2, "at": "q = (1/15, 1/15, 1/9)", "equivalent_wavevectors": 8, "frequency_cm-1": 22, "speed_km_per_s": 2.6, "lifetime_ps": 31, "percent_of_heat": 0.9}, {"branch": 1, "at": "q = (0, 0, 1/9)", "equivalent_wavevectors": 2, "frequency_cm-1": 11, "speed_km_per_s": 2.1, "lifetime_ps": 130, "percent_of_heat": 0.8}, {"branch": 2, "at": "q = (0, 0, 1/9)", "equivalent_wavevectors": 2, "frequency_cm-1": 11, "speed_km_per_s": 2.1, "lifetime_ps": 130, "percent_of_heat": 0.8}], "heat_capacity_weighted_anharmonic_linewidth_percent_of_frequency": 1.9, "cubic_forces_at_classical_thermal_displacements_percent_of_harmonic": 22, "four_phonon_percent_of_heat_carrying_phonons_scattering": 24, "tunnelling_percent_of_conductivity": 4}, "structure": {"origin_choice": 2, "cell": {"a": 4.498, "c": 7.227}, "sites": [["K", "2c", 0.25, 0.25, 0.3387], ["Li", "2a", 0.75, 0.25, 0], ["Se", "2c", 0.25, 0.25, 0.8076]], "relaxed_in": "r²SCAN", "starting_structure": "a measured one from the Crystallography Open Database"}, "ground_state": {"method": "r²SCAN", "program": "dft", "energy_above_hull_meV_per_atom": 0, "magnetic_order": "none"}, "notes_on_the_results": {"notes": ["The conductivity would be 53% higher without four-phonon scattering, and 4% lower in the relaxation-time approximation. The rise without four-phonon scattering is more than those collisions' share suggests, partly since it rests on modes with little other scattering, which are sampled coarsely.", "Our own correction for the longest sound waves, which phono3py's mesh samples poorly, gives 5% of the conductivity.", "Tunnelling isn't calculated again for the mean values without four-phonon scattering, with one isotope of each element and in grains, but is held at 0.14 W/(m K).", "By the fitted force constants, the lowest optical mode at Γ is 92 cm⁻¹, moving the atoms mostly perpendicular to c, with 52% of its kinetic energy on Se and 48% on K; and the lowest mode of the waves that double the cell, at Z, is 36 cm⁻¹, moving the atoms mostly perpendicular to c, with 72% of its kinetic energy on Se and 22% on K. Under 40 cm⁻¹ the fit can be off by tens of cm⁻¹, and can hide a weak instability.", "A separate calculation of its harmonic spectrum, by frozen waves, found no imaginary mode at its own wavevectors.", "The remaining notes are on the crystal's structure and ground state.", "Learned potentials relaxed some other structures of this formula and put them higher, and DFT didn't calculate them, so one may still be lower."]}, "run_times": {"this_property": ["Drawing of randomly displaced supercells: 1 s on 4 vCPUs (AMD EPYC).", "r²SCAN single point, 108 runs: from 9 s (18 atoms, 12 k-points) to 35 s (30 atoms, 12 k-points) on 4 vCPUs, summing to 31 min.", "r²SCAN single point, 4 runs (30 atoms): from 12 s (16 k-points) to 16 s (3×3×3 k-mesh) on 16 vCPUs (AMD EPYC), summing to 55 s.", "r²SCAN DFPT permittivity and Born charges with their ground state (6 atoms, 64 k-points, further k-points of its own for the field's response): 16 s on 4 vCPUs (AMD EPYC).", "phono3py and FourPhonon, phonon Boltzmann transport with three-phonon scattering and randomly sampled four-phonon processes, after a fit of force constants to given forces (6 atoms, 2,025 three-phonon q-points): 4.1 min on 16 vCPUs (Intel Xeon).", "Together these used 3.5 vCPU-hours."]}}